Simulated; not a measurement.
{"formula": "Ba6MgAu2", "space_group": "Immm", "property": "relaxed structure and formation energy", "method": {"name": "r²SCAN", "program": "dft", "known_error": "On alloys and other crystals with few anions or none in our tests, it missed measured formation enthalpies by 0.05 eV per atom and volumes by 1.5% on average. Its competing phases and elements may have used any of our builds. Put on one zero, their energies agreed within 0.13 meV per atom in nine of ten, but about one magnetic run in fifty ended in another state."}, "notes": ["The values with spin–orbit coupling rest on a further run, with no atom moved and the spins started along c. All the others leave it out.", "The hull is built from a list of measured and predicted phases of these elements, in the same method. Most of those were relaxed by a learned potential and then loosely by DFT, which in a few left the potential's cell as it was.", "In our tests the cohesive energies of 22 transition metals missed by 0.4 eV per atom on average, and a compound carries its elements' errors in proportion.", "The states at the Fermi level are averaged over about 0.1 eV.", "A label such as Ba1 counts that element's sites, in the structure's order.", "The formation energy is relative to bcc Ba, hcp Mg and fcc Au.", "Our list of phases has no other structure of this formula, so none was compared.", "r²SCAN can give a metal moments that are too large, or that the real one lacks, and can choose the wrong order."], "structure": {"cell": {"a": 11.013, "b": 11.697, "c": 12.312}, "sites": [["Ba", "8l", 0, 0.1888, 0.2385], ["Ba", "8m", 0.3179, 0, 0.3372], ["Ba", "8n", 0.2886, 0.1735, 0], ["Mg", "2a", 0, 0, 0], ["Mg", "2c", 0.5, 0.5, 0], ["Au", "4g", 0, 0.3203, 0], ["Au", "4j", 0.5, 0, 0.1239]], "relaxed_in": "r²SCAN", "before_relaxation": {"source": "a calculated one from the Alexandria database", "space_group": "Immm", "cell": {"a": 11.046, "b": 11.59, "c": 12.446}, "sites": [["Ba", "8l", 0, 0.1919, 0.242], ["Ba", "8m", 0.3141, 0, 0.3345], ["Ba", "8n", 0.2859, 0.1766, 0], ["Mg", "2a", 0, 0, 0], ["Mg", "2c", 0.5, 0.5, 0], ["Au", "4g", 0, 0.3179, 0], ["Au", "4j", 0.5, 0, 0.1238]]}}, "values": {"formation_energy_eV_per_atom": -0.38, "energy_above_hull_meV_per_atom": 22, "cohesive_energy_eV_per_atom": 2.69, "band_gap_eV": 0.0, "states_at_fermi_level_per_eV_per_atom": 0.72, "unenhanced_sommerfeld_coefficient_mJ_per_K2_per_mol_of_atoms": 1.69, "density_g_per_cm3": 5.2, "volume_Å3_per_atom": 44.05, "magnetic_order": "ferromagnetic", "kind_of_order_is_decided_in_this_method": true, "net_moment_μB_per_formula_unit": 0.44, "formation_energy_with_spin_orbit_eV_per_atom": -0.38, "band_gap_with_spin_orbit_eV": 0.0, "states_at_fermi_level_with_spin_orbit_per_eV_per_atom": 0.79, "dimensions_of_bonding": 3, "is_polar": false, "nearest_neighbours_Å": {"Au–Au": 3.05, "Ba–Au": 3.3, "Ba–Mg": 3.67}, "neighbours": {"Ba1": "2 Au at 3.31 and 4.01 Å, 2 Mg at 3.67 and 3.90 Å and 9 Ba at 4.26 to 4.42 Å", "Ba2": "3 Au (1 at 3.30 and 2 at 3.53 Å), 8 Ba at 4.01 to 4.47 Å and 1 Mg at 4.03 Å", "Ba3": "3 Au (2 at 3.44 and 1 at 3.61 Å), 1 Mg at 3.77 Å and 7 Ba at 4.06 to 4.47 Å", "Mg1": "8 Ba (4 at 3.67 and 4 at 3.77 Å) and 2 Au at 3.75 Å", "Mg2": "8 Ba (4 at 3.90 and 4 at 4.03 Å)", "Au1": "8 Ba (2 at 3.31, 4 at 3.53 and 2 at 3.61 Å)", "Au2": "1 Au at 3.05 Å and 8 Ba (2 at 3.30, 4 at 3.44 and 2 at 4.01 Å)"}, "lowest_mixture_of_other_formulas": [{"formula": "Ba3Au", "space_group": "P6_322", "share_of_atoms": 0.815, "formation_energy_eV_per_atom": -0.436, "structure_is_from": "our own calculations"}, {"formula": "BaMg2", "space_group": "P6_3/mmc", "share_of_atoms": 0.111, "formation_energy_eV_per_atom": -0.097, "structure_is_from": "the Materials Project"}, {"formula": "BaMg2Au", "space_group": "Cmcm", "share_of_atoms": 0.074, "formation_energy_eV_per_atom": -0.483, "structure_is_from": "OQMD"}], "energy_above_that_mixture_meV_per_atom": 22}, "notes_on_the_results": {"notes": ["DFT reaches this structure both by itself and after a learned potential has taken the relaxation's first steps. No distortion of lower symmetry was looked for, except any that an order of spins or orbitals brings, so the crystal may be unstable against one."]}, "run_times": {"relaxation_and_ground_state": ["The learned potential PET-MAD, first guess at the structure, which DFT may not use (18 atoms): 19 s on 4 vCPUs (AMD EPYC).", "r²SCAN single point, 3 runs (18 atoms): from 25 s (45 k-points, light settings) to 3.0 min (16 k-points, spin-polarised) on 4 vCPUs (Intel Xeon), summing to 4.6 min.", "r²SCAN single point, 5 runs (spin-polarised, light settings): from 33 s (18 atoms, 72 k-points) to 1.7 min (36 atoms, 36 k-points) on 16 vCPUs (AMD EPYC), summing to 5.3 min.", "r²SCAN relaxation, 5 runs (18 atoms): from 19 s (5×5×5 k-mesh, 2 steps) to 3.0 min (72 k-points, spin-polarised, 8 steps) on 16 vCPUs (AMD EPYC), summing to 5.4 min.", "r²SCAN single point with band energies (18 atoms, 108 k-points, bands at 51 k-points, spin-polarised): 1.8 min on 16 vCPUs (AMD EPYC).", "r²SCAN single point with density of states (18 atoms, 3×3×3 k-mesh, 6×6×6 k-mesh for the density of states, spin-polarised): 41 s on 16 vCPUs (AMD EPYC).", "r²SCAN+SOC single point with density of states (18 atoms, 3×3×3 k-mesh, 6×6×6 k-mesh for the density of states): 2.4 min on 16 vCPUs (AMD EPYC).", "Together these used 4.5 vCPU-hours."]}}